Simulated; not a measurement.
{"series": "Wet etching of GeH(OH)₂–SiH₃, with 3 further water molecules", "what_changes": "the etchant", "about": "These values are gathered from the members' own records, and the series may have further members that aren't given here. A pair of members is compared in the methods that have both. The methods disagree on it if two put it in opposite orders, each by more than any stated margin, and it's otherwise too close to tell if one is within that margin. Signs are counted likewise. A percentage is null where the mean size is within the margin. Agreement between methods doesn't show that they're right.", "quantities": [{"quantity": "the free-energy barrier at 25 °C, in kJ/mol, as the largest rise from the separate reactants, their complex or an intermediate", "methods_and_checks": ["Each cluster is a free molecule, whose name gives the bond that breaks after a dash, or as atoms 1 and 2 of its SMILES, and one step's rate isn't a film's etch rate. The functionals' values are def2-TZVPD single points by PySCF 2.15.1, in SMD water unless another continuum is named, on B3LYP-D4's structures, which a learned potential proposed, and with B3LYP-D4's vibrations. Any CCSD(T) is Psi4 1.11's DLPNO, with MP2's correction to the basis limit and ωB97M-V's solvation. The separate reactants are the cluster alone, and the etchant with its waters, each at 1 mol/L but for water, which is pure. Every method's barrier is along the path whose top is the lowest found by ωB97M-V, though it may start from a minimum beside that path, and every method's highest free energy is on that same path, which needn't be the lowest by the other methods. These calculations missed their check against measurements. ωB97M-V's barriers are 13 kJ/mol (17%) off on average for molecules in water, and order 49 of 53 clearly different pairs rightly, but its differences are about as far off as the measured ones are large. Against films' etch rates it's 27 kJ/mol (30%) off for Si, Ge and their compounds, and 44 (54%) too low for metals' oxides. It orders only 24 of 35 clear pairs of films rightly, and wrongly makes nitride faster than silica in dilute HF, and Ge slower than Si in H₂O₂.", {"for": ["OH⁻", "H₃O⁺ (hydrolysis)", "water, helped by H₃PO₄", "water, helped by NH₃", "OH⁻ with N(CH₃)₄⁺"], "about": "Water's own path also runs in such a bath, so a barrier above water's doesn't mean that this etchant slows the step."}, {"for": ["H₃O⁺ (hydrolysis)"], "about": "H₃O⁺ has to stay beside the bond, and one of its own few waters attacks, so its barrier is probably higher than in a bath. "}, {"for": ["HF with H₃O⁺", "F⁻ with NH₄⁺", "HF₂⁻ with NH₄⁺", "OH⁻ with N(CH₃)₄⁺", "H₂O₂ with HF, as an oxidant", "H₂O₂ with F⁻, as an oxidant", "H₂O₂ with NH₃, as an oxidant", "H₂O₂ with HCl, as an oxidant", "H₂SO₅, as an oxidant"], "about": "The etchant's parts start together, and the cost of bringing them together from a dilute bath is left out."}, {"for": ["H₂O₂, as an oxidant", "HO₂⁻, as an oxidant", "H₂O₂ with HF, as an oxidant", "H₂O₂ with F⁻, as an oxidant", "H₂O₂ with NH₃, as an oxidant", "H₂O₂ with HCl, as an oxidant", "H₂SO₅, as an oxidant"], "about": "In our oxidations by peroxides, ωB97M-V is on average 14 kJ/mol (about 12% of the barrier) above CCSD(T) at 100 highest saddles whose O–O is over 1.7 Å, by up to 49, but on average level with it at 292 shorter ones. So a barrier with a long O–O is probably too high, and its choice between two mechanisms with unlike O–O lengths is unreliable."}, {"for": ["H₂O₂, as an oxidant", "HO₂⁻, as an oxidant", "H₂O₂ with HF, as an oxidant", "H₂O₂ with F⁻, as an oxidant", "H₂O₂ with NH₃, as an oxidant", "H₂O₂ with HCl, as an oxidant", "H₂SO₅, as an oxidant", "ClO⁻, as an oxidant"], "about": "The products' complex is the lowest oxidised form that was found, which may lie further steps beyond the last saddle."}, {"for": ["ClO⁻, as an oxidant"], "about": "The search sought only the transfer of the oxidant's O, and not of its Cl, which may be much faster."}], "members": [{"member": "water", "note": "Direct.", "ωB97M-V": 165.2, "PBE0-D3(BJ)": 156.1, "r²SCAN-D4": 152.5, "LC-ωPBE-D3(BJ)": 176.5, "CCSD(T)": 180.3, "ωB97M-V in C-PCM": 172.5}, {"member": "OH⁻", "note": "Associative.", "ωB97M-V": 79.2, "PBE0-D3(BJ)": 80.2, "r²SCAN-D4": 78.9, "LC-ωPBE-D3(BJ)": 97.9, "CCSD(T)": 87.8, "ωB97M-V in C-PCM": 70.8}, {"member": "H₃O⁺ (hydrolysis)", "note": "Dissociative.", "ωB97M-V": 211.1, "PBE0-D3(BJ)": 197.9, "r²SCAN-D4": 186.8, "LC-ωPBE-D3(BJ)": 216.7, "ωB97M-V in C-PCM": 211.0}, {"member": "HF", "note": "Associative.", "ωB97M-V": 157.0, "PBE0-D3(BJ)": 150.9, "r²SCAN-D4": 146.3, "LC-ωPBE-D3(BJ)": 169.0, "CCSD(T)": 173.2, "ωB97M-V in C-PCM": 166.9}, {"member": "F⁻", "note": "Associative.", "ωB97M-V": 131.1, "PBE0-D3(BJ)": 128.9, "r²SCAN-D4": 123.9, "LC-ωPBE-D3(BJ)": 149.5, "CCSD(T)": 143.1, "ωB97M-V in C-PCM": 121.0}, {"member": "HF₂⁻", "note": "Direct.", "ωB97M-V": 151.3, "PBE0-D3(BJ)": 148.1, "r²SCAN-D4": 140.5, "LC-ωPBE-D3(BJ)": 172.4, "ωB97M-V in C-PCM": 143.1}, {"member": "HF with H₃O⁺", "note": "Associative. Its zero leaves out the coming together of HF and H₃O⁺ from a dilute bath, whose free energy is +21 kJ/mol by ωB97M-V at 1 mol/L, from three waters round each.", "ωB97M-V": 177.7, "PBE0-D3(BJ)": 167.8, "r²SCAN-D4": 161.1, "LC-ωPBE-D3(BJ)": 184.9, "ωB97M-V in C-PCM": 196.6}, {"member": "F⁻ with NH₄⁺", "note": "Associative. Its zero leaves out the coming together of F⁻ and NH₄⁺ from a dilute bath, whose free energy is −6 kJ/mol by ωB97M-V at 1 mol/L, from three waters round each.", "ωB97M-V": 149.3, "PBE0-D3(BJ)": 144.5, "r²SCAN-D4": 143.5, "LC-ωPBE-D3(BJ)": 168.2, "ωB97M-V in C-PCM": 136.5}, {"member": "HF₂⁻ with NH₄⁺", "note": "Associative. Its zero leaves out the coming together of HF₂⁻ and NH₄⁺ from a dilute bath, whose free energy is +11 kJ/mol by ωB97M-V at 1 mol/L, from three waters round each.", "ωB97M-V": 150.6, "PBE0-D3(BJ)": 146.9, "r²SCAN-D4": 142.8, "LC-ωPBE-D3(BJ)": 168.1, "ωB97M-V in C-PCM": 152.4}, {"member": "water, helped by H₃PO₄", "note": "Direct.", "ωB97M-V": 165.7, "PBE0-D3(BJ)": 151.6, "r²SCAN-D4": 151.4, "LC-ωPBE-D3(BJ)": 170.5, "ωB97M-V in C-PCM": 180.3}, {"member": "water, helped by NH₃", "note": "Associative.", "ωB97M-V": 119.6, "PBE0-D3(BJ)": 114.0, "r²SCAN-D4": 113.2, "LC-ωPBE-D3(BJ)": 131.9, "ωB97M-V in C-PCM": 119.1}, {"member": "OH⁻ with N(CH₃)₄⁺", "note": "Associative. Its zero leaves out the coming together of C₄H₁₂N⁺ and OH⁻ from a dilute bath, whose free energy is +6 kJ/mol by ωB97M-V at 1 mol/L, from three waters round each.", "ωB97M-V": 71.9, "PBE0-D3(BJ)": 73.0, "r²SCAN-D4": 78.2, "LC-ωPBE-D3(BJ)": 87.9, "ωB97M-V in C-PCM": 58.0}, {"member": "NH₂O⁻", "note": "Associative.", "ωB97M-V": 92.5, "PBE0-D3(BJ)": 93.4, "r²SCAN-D4": 92.5, "LC-ωPBE-D3(BJ)": 110.3, "ωB97M-V in C-PCM": 80.3}, {"member": "H₂O₂, as an oxidant", "note": "Oxidation in several steps.", "ωB97M-V": 80.6, "PBE0-D3(BJ)": 76.1, "r²SCAN-D4": 65.3, "LC-ωPBE-D3(BJ)": 118.9, "ωB97M-V in C-PCM": 76.5}, {"member": "HO₂⁻, as an oxidant", "note": "Oxidation in several steps.", "ωB97M-V": 45.5, "PBE0-D3(BJ)": 38.3, "r²SCAN-D4": 27.2, "LC-ωPBE-D3(BJ)": 81.0, "ωB97M-V in C-PCM": 49.6}, {"member": "H₂O₂ with HF, as an oxidant", "note": "Oxidation in several steps. Its zero leaves out the coming together of HF and H₂O₂ from a dilute bath, whose free energy is +10 kJ/mol by ωB97M-V at 1 mol/L, from three waters round each. Its record lists a doubt.", "ωB97M-V": 79.3, "PBE0-D3(BJ)": 67.6, "r²SCAN-D4": 45.0, "LC-ωPBE-D3(BJ)": 114.1, "ωB97M-V in C-PCM": 72.3}, {"member": "H₂O₂ with F⁻, as an oxidant", "note": "Oxidation in several steps. Its zero leaves out the coming together of F⁻ and H₂O₂ from a dilute bath, whose free energy is −6 kJ/mol by ωB97M-V at 1 mol/L, from three waters round each.", "ωB97M-V": 82.4, "PBE0-D3(BJ)": 76.3, "r²SCAN-D4": 71.4, "LC-ωPBE-D3(BJ)": 116.9, "ωB97M-V in C-PCM": 67.4}, {"member": "H₂O₂ with NH₃, as an oxidant", "note": "Oxidation in several steps. Its zero leaves out the coming together of NH₃ and H₂O₂ from a dilute bath, whose free energy is +3 kJ/mol by ωB97M-V at 1 mol/L, from three waters round each.", "ωB97M-V": 53.3, "PBE0-D3(BJ)": 49.1, "r²SCAN-D4": 39.0, "LC-ωPBE-D3(BJ)": 82.0, "ωB97M-V in C-PCM": 50.3}, {"member": "H₂O₂ with HCl, as an oxidant", "note": "Oxidation in several steps. Its zero leaves out the coming together of Cl⁻, H₃O⁺ and H₂O₂ from a dilute bath, whose free energy is +42 kJ/mol by ωB97M-V at 1 mol/L, from three waters round each.", "ωB97M-V": 58.9, "PBE0-D3(BJ)": 68.3, "r²SCAN-D4": 63.6, "LC-ωPBE-D3(BJ)": 97.5, "ωB97M-V in C-PCM": 56.0}, {"member": "H₂SO₅, as an oxidant", "note": "Oxidation in several steps. Its zero leaves out the coming together of HSO₅⁻ and H₃O⁺ from a dilute bath, whose free energy is +20 kJ/mol by ωB97M-V at 1 mol/L, from three waters round each.", "ωB97M-V": 77.5, "PBE0-D3(BJ)": 77.5, "r²SCAN-D4": 69.8, "LC-ωPBE-D3(BJ)": 86.8, "ωB97M-V in C-PCM": 79.0}, {"member": "ClO⁻, as an oxidant", "note": "Oxidation in several steps.", "ωB97M-V": 50.5, "PBE0-D3(BJ)": 38.5, "r²SCAN-D4": 27.8, "LC-ωPBE-D3(BJ)": 76.2, "ωB97M-V in C-PCM": 41.4}], "agreement": {"margin": 4.0, "all methods": {"on_each_member's_sign": {"agree": 21, "disagree": 0}, "on_each_pair's_order": {"agree": 171, "disagree": 21, "too_close_to_tell": 18}}, "PBE0-D3(BJ) against ωB97M-V": {"on_each_member's_sign": {"agree": 21, "disagree": 0}, "on_each_pair's_order": {"agree": 186, "disagree": 1, "too_close_to_tell": 23}, "mean_difference": -5.01, "mean_absolute_difference_as_percent_of_the_mean_size": 5.5, "mean_absolute_difference_in_changes_between_members_as_percent_of_their_mean_size": 11.4}, "r²SCAN-D4 against ωB97M-V": {"on_each_member's_sign": {"agree": 21, "disagree": 0}, "on_each_pair's_order": {"agree": 185, "disagree": 5, "too_close_to_tell": 20}, "mean_difference": -10.9, "mean_absolute_difference_as_percent_of_the_mean_size": 10.7, "mean_absolute_difference_in_changes_between_members_as_percent_of_their_mean_size": 19.2}, "LC-ωPBE-D3(BJ) against ωB97M-V": {"on_each_member's_sign": {"agree": 21, "disagree": 0}, "on_each_pair's_order": {"agree": 180, "disagree": 5, "too_close_to_tell": 25}, "mean_difference": 20.3, "mean_absolute_difference_as_percent_of_the_mean_size": 18.2, "mean_absolute_difference_in_changes_between_members_as_percent_of_their_mean_size": 22.4}, "ωB97M-V in C-PCM against ωB97M-V": {"on_each_member's_sign": {"agree": 21, "disagree": 0}, "on_each_pair's_order": {"agree": 189, "disagree": 2, "too_close_to_tell": 19}, "mean_difference": -2.34, "mean_absolute_difference_as_percent_of_the_mean_size": 7.0, "mean_absolute_difference_in_changes_between_members_as_percent_of_their_mean_size": 19.0}, "CCSD(T) against ωB97M-V": {"on_each_member's_sign": {"agree": 4, "disagree": 0}, "on_each_pair's_order": {"agree": 6, "disagree": 0}, "mean_difference": 13.0, "mean_absolute_difference_as_percent_of_the_mean_size": 9.7, "mean_absolute_difference_in_changes_between_members_as_percent_of_their_mean_size": 9.1}}}, {"quantity": "the path's highest free energy above the separate reactants at 25 °C, in kJ/mol", "methods_and_checks": ["Each cluster is a free molecule, whose name gives the bond that breaks after a dash, or as atoms 1 and 2 of its SMILES, and one step's rate isn't a film's etch rate. The functionals' values are def2-TZVPD single points by PySCF 2.15.1, in SMD water unless another continuum is named, on B3LYP-D4's structures, which a learned potential proposed, and with B3LYP-D4's vibrations. Any CCSD(T) is Psi4 1.11's DLPNO, with MP2's correction to the basis limit and ωB97M-V's solvation. The separate reactants are the cluster alone, and the etchant with its waters, each at 1 mol/L but for water, which is pure. Every method's barrier is along the path whose top is the lowest found by ωB97M-V, though it may start from a minimum beside that path, and every method's highest free energy is on that same path, which needn't be the lowest by the other methods. These calculations missed their check against measurements. ωB97M-V's barriers are 13 kJ/mol (17%) off on average for molecules in water, and order 49 of 53 clearly different pairs rightly, but its differences are about as far off as the measured ones are large. Against films' etch rates it's 27 kJ/mol (30%) off for Si, Ge and their compounds, and 44 (54%) too low for metals' oxides. It orders only 24 of 35 clear pairs of films rightly, and wrongly makes nitride faster than silica in dilute HF, and Ge slower than Si in H₂O₂.", {"for": ["OH⁻", "H₃O⁺ (hydrolysis)", "water, helped by H₃PO₄", "water, helped by NH₃", "OH⁻ with N(CH₃)₄⁺"], "about": "Water's own path also runs in such a bath, so a barrier above water's doesn't mean that this etchant slows the step."}, {"for": ["H₃O⁺ (hydrolysis)"], "about": "H₃O⁺ has to stay beside the bond, and one of its own few waters attacks, so its barrier is probably higher than in a bath. "}, {"for": ["HF with H₃O⁺", "F⁻ with NH₄⁺", "HF₂⁻ with NH₄⁺", "OH⁻ with N(CH₃)₄⁺", "H₂O₂ with HF, as an oxidant", "H₂O₂ with F⁻, as an oxidant", "H₂O₂ with NH₃, as an oxidant", "H₂O₂ with HCl, as an oxidant", "H₂SO₅, as an oxidant"], "about": "The etchant's parts start together, and the cost of bringing them together from a dilute bath is left out."}, {"for": ["H₂O₂, as an oxidant", "HO₂⁻, as an oxidant", "H₂O₂ with HF, as an oxidant", "H₂O₂ with F⁻, as an oxidant", "H₂O₂ with NH₃, as an oxidant", "H₂O₂ with HCl, as an oxidant", "H₂SO₅, as an oxidant"], "about": "In our oxidations by peroxides, ωB97M-V is on average 14 kJ/mol (about 12% of the barrier) above CCSD(T) at 100 highest saddles whose O–O is over 1.7 Å, by up to 49, but on average level with it at 292 shorter ones. So a barrier with a long O–O is probably too high, and its choice between two mechanisms with unlike O–O lengths is unreliable."}, {"for": ["H₂O₂, as an oxidant", "HO₂⁻, as an oxidant", "H₂O₂ with HF, as an oxidant", "H₂O₂ with F⁻, as an oxidant", "H₂O₂ with NH₃, as an oxidant", "H₂O₂ with HCl, as an oxidant", "H₂SO₅, as an oxidant", "ClO⁻, as an oxidant"], "about": "The products' complex is the lowest oxidised form that was found, which may lie further steps beyond the last saddle."}, {"for": ["ClO⁻, as an oxidant"], "about": "The search sought only the transfer of the oxidant's O, and not of its Cl, which may be much faster."}], "members": [{"member": "water", "ωB97M-V": 165.2, "PBE0-D3(BJ)": 156.1, "r²SCAN-D4": 152.5, "LC-ωPBE-D3(BJ)": 176.5, "CCSD(T)": 180.3, "ωB97M-V in C-PCM": 172.5}, {"member": "OH⁻", "ωB97M-V": 79.2, "PBE0-D3(BJ)": 80.2, "r²SCAN-D4": 78.9, "LC-ωPBE-D3(BJ)": 97.9, "CCSD(T)": 87.8, "ωB97M-V in C-PCM": 70.8}, {"member": "H₃O⁺ (hydrolysis)", "ωB97M-V": 211.1, "PBE0-D3(BJ)": 197.9, "r²SCAN-D4": 186.8, "LC-ωPBE-D3(BJ)": 216.7, "ωB97M-V in C-PCM": 211.0}, {"member": "HF", "ωB97M-V": 157.0, "PBE0-D3(BJ)": 150.9, "r²SCAN-D4": 146.3, "LC-ωPBE-D3(BJ)": 169.0, "CCSD(T)": 173.2, "ωB97M-V in C-PCM": 166.9}, {"member": "F⁻", "ωB97M-V": 131.1, "PBE0-D3(BJ)": 128.9, "r²SCAN-D4": 123.9, "LC-ωPBE-D3(BJ)": 149.5, "CCSD(T)": 143.1, "ωB97M-V in C-PCM": 121.0}, {"member": "HF₂⁻", "ωB97M-V": 151.3, "PBE0-D3(BJ)": 148.1, "r²SCAN-D4": 140.5, "LC-ωPBE-D3(BJ)": 172.4, "ωB97M-V in C-PCM": 143.1}, {"member": "HF with H₃O⁺", "ωB97M-V": 175.1, "PBE0-D3(BJ)": 167.8, "r²SCAN-D4": 161.1, "LC-ωPBE-D3(BJ)": 184.9, "ωB97M-V in C-PCM": 188.1}, {"member": "F⁻ with NH₄⁺", "ωB97M-V": 149.3, "PBE0-D3(BJ)": 144.5, "r²SCAN-D4": 143.5, "LC-ωPBE-D3(BJ)": 168.2, "ωB97M-V in C-PCM": 136.5}, {"member": "HF₂⁻ with NH₄⁺", "ωB97M-V": 150.6, "PBE0-D3(BJ)": 146.9, "r²SCAN-D4": 142.8, "LC-ωPBE-D3(BJ)": 168.1, "ωB97M-V in C-PCM": 152.4}, {"member": "water, helped by H₃PO₄", "ωB97M-V": 165.7, "PBE0-D3(BJ)": 151.6, "r²SCAN-D4": 151.4, "LC-ωPBE-D3(BJ)": 170.5, "ωB97M-V in C-PCM": 180.3}, {"member": "water, helped by NH₃", "ωB97M-V": 119.6, "PBE0-D3(BJ)": 114.0, "r²SCAN-D4": 113.2, "LC-ωPBE-D3(BJ)": 131.9, "ωB97M-V in C-PCM": 119.1}, {"member": "OH⁻ with N(CH₃)₄⁺", "ωB97M-V": 71.9, "PBE0-D3(BJ)": 72.6, "r²SCAN-D4": 74.3, "LC-ωPBE-D3(BJ)": 87.9, "ωB97M-V in C-PCM": 58.0}, {"member": "NH₂O⁻", "ωB97M-V": 92.5, "PBE0-D3(BJ)": 93.4, "r²SCAN-D4": 90.9, "LC-ωPBE-D3(BJ)": 110.3, "ωB97M-V in C-PCM": 78.3}, {"member": "H₂O₂, as an oxidant", "ωB97M-V": 80.6, "PBE0-D3(BJ)": 76.1, "r²SCAN-D4": 65.3, "LC-ωPBE-D3(BJ)": 118.9, "ωB97M-V in C-PCM": 76.5}, {"member": "HO₂⁻, as an oxidant", "ωB97M-V": 43.5, "PBE0-D3(BJ)": 38.3, "r²SCAN-D4": 27.2, "LC-ωPBE-D3(BJ)": 81.0, "ωB97M-V in C-PCM": 29.1}, {"member": "H₂O₂ with HF, as an oxidant", "ωB97M-V": 73.3, "PBE0-D3(BJ)": 67.6, "r²SCAN-D4": 45.0, "LC-ωPBE-D3(BJ)": 114.1, "ωB97M-V in C-PCM": 60.7}, {"member": "H₂O₂ with F⁻, as an oxidant", "ωB97M-V": 82.4, "PBE0-D3(BJ)": 76.3, "r²SCAN-D4": 71.4, "LC-ωPBE-D3(BJ)": 116.9, "ωB97M-V in C-PCM": 67.4}, {"member": "H₂O₂ with NH₃, as an oxidant", "ωB97M-V": 53.3, "PBE0-D3(BJ)": 49.1, "r²SCAN-D4": 39.0, "LC-ωPBE-D3(BJ)": 82.0, "ωB97M-V in C-PCM": 50.3}, {"member": "H₂O₂ with HCl, as an oxidant", "ωB97M-V": 51.1, "PBE0-D3(BJ)": 68.3, "r²SCAN-D4": 63.6, "LC-ωPBE-D3(BJ)": 97.5, "ωB97M-V in C-PCM": 45.6}, {"member": "H₂SO₅, as an oxidant", "ωB97M-V": 77.5, "PBE0-D3(BJ)": 73.5, "r²SCAN-D4": 66.2, "LC-ωPBE-D3(BJ)": 86.8, "ωB97M-V in C-PCM": 79.0}, {"member": "ClO⁻, as an oxidant", "ωB97M-V": 50.5, "PBE0-D3(BJ)": 38.5, "r²SCAN-D4": 27.8, "LC-ωPBE-D3(BJ)": 76.2, "ωB97M-V in C-PCM": 41.4}], "agreement": {"margin": 4.0, "all methods": {"on_each_member's_sign": {"agree": 21, "disagree": 0}, "on_each_pair's_order": {"agree": 171, "disagree": 19, "too_close_to_tell": 20}}, "PBE0-D3(BJ) against ωB97M-V": {"on_each_member's_sign": {"agree": 21, "disagree": 0}, "on_each_pair's_order": {"agree": 187, "disagree": 0, "too_close_to_tell": 23}, "mean_difference": -4.34, "mean_absolute_difference_as_percent_of_the_mean_size": 5.6, "mean_absolute_difference_in_changes_between_members_as_percent_of_their_mean_size": 11.2}, "r²SCAN-D4 against ωB97M-V": {"on_each_member's_sign": {"agree": 21, "disagree": 0}, "on_each_pair's_order": {"agree": 188, "disagree": 3, "too_close_to_tell": 19}, "mean_difference": -10.5, "mean_absolute_difference_as_percent_of_the_mean_size": 10.7, "mean_absolute_difference_in_changes_between_members_as_percent_of_their_mean_size": 17.9}, "LC-ωPBE-D3(BJ) against ωB97M-V": {"on_each_member's_sign": {"agree": 21, "disagree": 0}, "on_each_pair's_order": {"agree": 178, "disagree": 7, "too_close_to_tell": 25}, "mean_difference": 21.2, "mean_absolute_difference_as_percent_of_the_mean_size": 19.1, "mean_absolute_difference_in_changes_between_members_as_percent_of_their_mean_size": 24.1}, "ωB97M-V in C-PCM against ωB97M-V": {"on_each_member's_sign": {"agree": 21, "disagree": 0}, "on_each_pair's_order": {"agree": 193, "disagree": 1, "too_close_to_tell": 16}, "mean_difference": -3.99, "mean_absolute_difference_as_percent_of_the_mean_size": 7.7, "mean_absolute_difference_in_changes_between_members_as_percent_of_their_mean_size": 18.6}, "CCSD(T) against ωB97M-V": {"on_each_member's_sign": {"agree": 4, "disagree": 0}, "on_each_pair's_order": {"agree": 6, "disagree": 0}, "mean_difference": 13.0, "mean_absolute_difference_as_percent_of_the_mean_size": 9.7, "mean_absolute_difference_in_changes_between_members_as_percent_of_their_mean_size": 9.1}}}, {"quantity": "the free energy of the whole reaction with the neutral reagent, between separate molecules with no explicit water at 25 °C, in kJ/mol", "methods_and_checks": ["Each cluster is a free molecule, whose name gives the bond that breaks after a dash, or as atoms 1 and 2 of its SMILES, and one step's rate isn't a film's etch rate. The functionals' values are def2-TZVPD single points by PySCF 2.15.1, in SMD water unless another continuum is named, on B3LYP-D4's structures, which a learned potential proposed, and with B3LYP-D4's vibrations. Any CCSD(T) is Psi4 1.11's DLPNO, with MP2's correction to the basis limit and ωB97M-V's solvation. The separate reactants are the cluster alone, and the etchant with its waters, each at 1 mol/L but for water, which is pure.", "Against eight measured equilibria, ωB97M-V's net reactions are 28 kJ/mol (109%) too favourable for the four in which HF replaces a borate's OH, and 6 (47%) off on average for the rest.", {"for": ["HF"], "about": "Against the NBS tables (Wagman et al., J. Phys. Chem. Ref. Data 11, Suppl. 2, 1982), ωB97M-V in SMD hydrates a lone HF 14 kJ/mol (43%) too weakly, and a water 4 kJ/mol (16%) too strongly, which by itself makes the side with HF too high."}], "members": [{"member": "water", "ωB97M-V": -41.2, "PBE0-D3(BJ)": -27.7, "r²SCAN-D4": -39.7, "LC-ωPBE-D3(BJ)": -33.9, "CCSD(T)": -36.7, "ωB97M-V in C-PCM": -42.2}, {"member": "HF", "ωB97M-V": -70.3, "PBE0-D3(BJ)": -55.2, "r²SCAN-D4": -70.3, "LC-ωPBE-D3(BJ)": -62.8, "CCSD(T)": -62.6, "ωB97M-V in C-PCM": -67.5}, {"member": "H₂O₂, as an oxidant", "ωB97M-V": -454.6, "PBE0-D3(BJ)": -434.6, "r²SCAN-D4": -447.9, "LC-ωPBE-D3(BJ)": -448.9, "CCSD(T)": -464.0, "ωB97M-V in C-PCM": -454.0}, {"member": "H₂SO₅, as an oxidant", "ωB97M-V": -476.8, "PBE0-D3(BJ)": -456.7, "r²SCAN-D4": -462.4, "LC-ωPBE-D3(BJ)": -474.7, "CCSD(T)": -483.8, "ωB97M-V in C-PCM": -475.2}], "agreement": {"margin": 4.0, "all methods": {"on_each_member's_sign": {"agree": 4, "disagree": 0}, "on_each_pair's_order": {"agree": 6, "disagree": 0}}, "PBE0-D3(BJ) against ωB97M-V": {"on_each_member's_sign": {"agree": 4, "disagree": 0}, "on_each_pair's_order": {"agree": 6, "disagree": 0}, "mean_difference": 17.2, "mean_absolute_difference_as_percent_of_the_mean_size": 6.6, "mean_absolute_difference_in_changes_between_members_as_percent_of_their_mean_size": 1.5}, "r²SCAN-D4 against ωB97M-V": {"on_each_member's_sign": {"agree": 4, "disagree": 0}, "on_each_pair's_order": {"agree": 6, "disagree": 0}, "mean_difference": 5.65, "mean_absolute_difference_as_percent_of_the_mean_size": 2.2, "mean_absolute_difference_in_changes_between_members_as_percent_of_their_mean_size": 2.9}, "LC-ωPBE-D3(BJ) against ωB97M-V": {"on_each_member's_sign": {"agree": 4, "disagree": 0}, "on_each_pair's_order": {"agree": 6, "disagree": 0}, "mean_difference": 5.65, "mean_absolute_difference_as_percent_of_the_mean_size": 2.2, "mean_absolute_difference_in_changes_between_members_as_percent_of_their_mean_size": 1.1}, "CCSD(T) against ωB97M-V": {"on_each_member's_sign": {"agree": 4, "disagree": 0}, "on_each_pair's_order": {"agree": 6, "disagree": 0}, "mean_difference": -1.05, "mean_absolute_difference_as_percent_of_the_mean_size": 2.7, "mean_absolute_difference_in_changes_between_members_as_percent_of_their_mean_size": 3.7}, "ωB97M-V in C-PCM against ωB97M-V": {"on_each_member's_sign": {"agree": 4, "disagree": 0}, "on_each_pair's_order": {"agree": 6, "disagree": 0}, "mean_difference": 1.0, "mean_absolute_difference_as_percent_of_the_mean_size": 0.6, "mean_absolute_difference_in_changes_between_members_as_percent_of_their_mean_size": 0.7}}}]}